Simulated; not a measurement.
{"formula": "AlSb", "space_group": "F-43m", "property": "Seebeck coefficient against doping and temperature", "of": {"carriers": "holes"}, "method": {"name": "Boltzmann equation at a constant relaxation time, on r²SCAN's bands with spin–orbit coupling and without rVV10", "program": "The DFT code and BoltzTraP2 26.3.1", "known_error": "In our only tests with gaps over 1 eV in r²SCAN, on three oxides and TiCoSb, whose gaps reach 2.2 eV, it fell short of all 14 measured coefficients, typically by a third."}, "notes": ["Each mass is that of one parabolic band with as many holes and the same conductivity or Seebeck coefficient.", "While one sign of carrier conducts, the coefficient depends on how the relaxation time changes with energy, and not on its length. The second set of values has scattering in proportion to the density of states, which in doped crystals missed measurements by more, nearly always falling short, and sometimes had the wrong sign.", "Doping only moves the Fermi level in the static crystal's bands, which is crude at 10²¹ per cm³. Phonon drag and polarons are left out, and whether the crystal can be so doped or so heated isn't calculated.", "The remaining notes are on the crystal's structure and ground state.", "The gap in r²SCAN+rVV10 is typically 20 to 30% too narrow, by our tests.", "With spin–orbit coupling a gap in r²SCAN+rVV10 is usually too narrow, so it needn't be nearer the real one than the gap without."], "values": {"net_doping_per_cm3": [1e+18, 1e+19, 1e+20, 1e+21], "seebeck_coefficient_microvolt_per_K": {"300 K": [433, 241, 90, 31], "600 K": [534, 338, 162, 62], "900 K": [597, 403, 218, 91]}, "seebeck_coefficient_with_scattering_by_density_of_states_microvolt_per_K": {"300 K": [380, 190, 50, 12], "600 K": [470, 275, 102, 23], "900 K": [525, 330, 147, 37]}, "conductivity_over_relaxation_time_1e18_per_ohm_m_s": {"300 K": [0.072, 0.72, 6.5, 50], "600 K": [0.066, 0.66, 6.2, 50], "900 K": [0.061, 0.61, 5.9, 49]}, "undoped_seebeck_coefficient_microvolt_per_K": {"600 K": -110, "900 K": -119}, "undoped_seebeck_coefficient_with_scattering_by_density_of_states_microvolt_per_K": {"600 K": 473, "900 K": 286}, "undoped_conductivity_over_relaxation_time_1e18_per_ohm_m_s": {"600 K": 3.8e-05, "900 K": 0.0045}, "undoped_carriers_of_each_sign_per_cm3": {"600 K": 270000000000000.0, "900 K": 3.4e+16}, "fermi_level_below_the_valence_band_top_eV": {"300 K": [-0.06, 0.0, 0.11, 0.41], "600 K": [-0.19, -0.07, 0.09, 0.4], "900 K": [-0.34, -0.16, 0.05, 0.39]}, "conductivity_mass_in_electron_masses": {"300 K": [0.39, 0.39, 0.43, 0.56], "600 K": [0.43, 0.43, 0.46, 0.57], "900 K": [0.46, 0.46, 0.48, 0.57]}, "seebeck_mass_in_electron_masses": {"300 K": [0.62, 0.63, 0.68, 1.0], "600 K": [0.68, 0.69, 0.74, 1.1], "900 K": [0.76, 0.76, 0.8, 1.1]}, "highest_power_factor_over_relaxation_time_1e10_W_per_m_K2_s": {"300 K": 5.5, "600 K": 19, "900 K": 41}, "doping_at_that_power_factor_per_cm3": {"300 K": 5e+19, "600 K": 1e+21, "900 K": 1e+21}, "seebeck_coefficient_at_that_power_factor_microvolt_per_K": {"300 K": 126, "600 K": 62, "900 K": 91}, "with_a_coefficient_of_at_least_100_microvolt_per_K": {"highest_power_factor_over_relaxation_time_1e10_W_per_m_K2_s": {"600 K": 18, "900 K": 40}, "doping_at_that_power_factor_per_cm3": {"600 K": 3e+20, "900 K": 8e+20}, "seebeck_coefficient_at_that_power_factor_microvolt_per_K": {"600 K": 100, "900 K": 102}}, "gap_of_these_bands_eV": 1.28}, "structure": {"cell": {"a": 6.159}, "sites": [["Al", "4a", 0, 0, 0], ["Sb", "4c", 0.25, 0.25, 0.25]], "relaxed_in": "r²SCAN+rVV10", "starting_structure": "a measured one from the Crystallography Open Database"}, "ground_state": {"method": "r²SCAN+rVV10", "program": "dft", "energy_above_hull_meV_per_atom": 0, "magnetic_order": "none"}, "notes_on_the_results": {"notes": ["The bands have a gap of 1.28 eV, against a gap of 1.49 eV without spin–orbit coupling.", "Within 0.3 eV of their top, the valence bands have maxima at Γ (one valley, shared by 2 bands).", "The sums count the calculated bands' states within 1.2 eV of the band edges, with BoltzTraP2's limit on the Fermi function's argument (fd._FD_XMAX) set to 60. For the second set, our script finds the mean squared velocity at each energy in bins of 0.005 meV, on up to eight randomly shifted k-meshes.", "BoltzTraP2 interpolated the bands from 243 k-points that symmetry leaves distinct, and misses further points near the edges by about 1 meV. As a check, the sums were repeated with those further points in the interpolation, with other random shifts. That changes the given tables of Seebeck coefficients and conductivities by 1% or less, with a coefficient's size taken as at least 86 μV/K and at most 500.", "The undoped values hang on the gap, and the coefficient above all on the assumption that electrons and holes have the same relaxation time. At 600 and 900 K the two sets disagree even in its sign, so the bands alone don't settle it. At 600 and 900 K they hold only for a perfect crystal, since a real one's defects can outnumber so few carriers. At 300 K so few carriers cross the gap that they aren't given.", "The highest power factor is sought among the dopings of 10¹⁷ to 10²¹ per cm³ that give the coefficient the carriers' own sign, and leave the Fermi level within 0.5 eV of the gap. At 600 and 900 K it is still rising at one of those limits. At 600 and 900 K its coefficient is under 100 μV/K in size, so the carriers' own conduction of heat would leave a poor thermoelectric."]}, "run_times": {"this_property": ["r²SCAN single point, 2 runs (2 atoms): 1 s (6×6×6 k-mesh) and 1 s (9×9×9 k-mesh) on 4 vCPUs (Intel Xeon).", "r²SCAN single point with band energies, 2 runs (2 atoms, 6×6×6 k-mesh): 2 s (bands at 46 k-points) and 2 s (bands at 19 k-points) on 4 vCPUs (Intel Xeon).", "r²SCAN+SOC single point with band energies, 4 runs (2 atoms, 6×6×6 k-mesh): from 3 s (bands at 10 k-points) to 10 s (bands at 127 k-points) on 4 vCPUs (Intel Xeon), summing to 29 s.", "BoltzTraP2, band interpolation and Boltzmann transport, 2 runs (2 atoms, 10 bands): 40 s (243 irreducible k-points) and 46 s (283 irreducible k-points) on 4 vCPUs (AMD EPYC).", "BoltzTraP2, band interpolation and search for valleys (2 atoms, 10 bands, 243 irreducible k-points): 42 s on 4 vCPUs (AMD EPYC).", "Together these used 11 vCPU-minutes."]}}